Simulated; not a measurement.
{"formula": "TiTa", "space_group": "P4/nmm", "property": "Bader charges", "method": {"name": "r²SCAN, with Bader's analysis of the density", "program": "our DFT code", "known_error": "In our tests on over 100 crystals, our DFT code's and VASP's mean charges of an element differed by 0.01 e in the median, and by about 0.3 e at most, in perchlorates, where our DFT code's match a calculation with all the electrons."}, "notes": ["A Bader charge is not an oxidation state: in a salt it's usually smaller, and in an alloy it also counts how the atoms share the space.", "Our own script averages the atoms' charges, and gives any maximum of the density on a bond between two like atoms of a non-metal or metalloid to those atoms.", "Electrons between the atoms, as in an electride, count as an atom's unless the density has a maximum there.", "The values leave out spin–orbit coupling.", "The remaining notes are on the crystal's structure and ground state.", "r²SCAN can give a metal moments that are too large, or that the real one lacks, and can choose the wrong order."], "caution": "The crystal's structure or ground state is in some doubt; see the notes after the results.", "values": {"mean_charges_e": {"Ti": 0.67, "Ta": -0.67}, "mean_basin_volumes_Å3": {"Ti": 13.8, "Ta": 21.9}}, "structure": {"origin_choice": 2, "cell": {"a": 3.322, "c": 6.459}, "sites": [["Ti", "2c", 0.25, 0.25, 0.1293], ["Ta", "2c", 0.25, 0.25, 0.6216]], "relaxed_in": "r²SCAN", "starting_structure": "a calculated one from the Open Quantum Materials Database"}, "ground_state": {"method": "r²SCAN", "program": "our DFT code", "energy_above_hull_meV_per_atom": 76, "magnetic_order": "antiferromagnetic"}, "notes_on_the_results": {"notes": ["The remaining notes are on the crystal's structure and ground state.", "Another structure of this formula, one from OQMD in space group P2_1/m, lies 19 meV per atom below the crystal.", "In its magnetic order, a distortion strains the crystal by up to 1.3%, which is averaged out in the structure that is given."]}, "run_times": {"this_property": ["Our DFT code, r²SCAN single point with Bader charges (8 atoms, 1,400 k-points, spin-polarised): 1.8 min on 16 vCPUs (Intel Xeon)."]}}